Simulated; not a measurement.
{"formula": "CrN", "space_group": "Pmmn", "property": "relaxed structure and ground state", "method": {"name": "PBEsol", "program": "VASP 6.6.1", "in_general": "The crystal is relaxed with density functional theory in VASP, a plane-wave PAW code, using PBEsol, a GGA functional, with spin. DFT starts from a learned potential's guess (PET-MAD or PET-OMat) where that lies near the starting structure, and from the starting structure too where the guess goes far. A few collinear magnetic orders are tried wherever a moment survives, and the relaxation keeps the starting symmetry unless such an order lowers it. All this is at 0 K, for perfectly ordered crystals, without zero-point energy, spin–orbit coupling, a Hubbard U or long-range dispersion forces. VASP gives the energies, forces and stresses, and our own optimiser moves the atoms and the cell, with the stress corrected for the finite cutoff."}, "structure": {"origin_choice": 2, "cell": {"a": 2.966, "b": 4.016, "c": 2.813}, "sites": [["Cr", "2a", 0.25, 0.25, 0.1989], ["N", "2b", 0.25, 0.75, 0.2891]], "relaxed_in": "PBEsol", "starting_structure": "a measured one from the Crystallography Open Database", "before_relaxation": {"space_group": "Fm-3m", "cell": {"a": 4.148}, "sites": [["Cr", "4a", 0, 0, 0], ["N", "4b", 0.5, 0.5, 0.5]]}}, "values": {"volume_Å3_per_atom": 8.38, "density_g_per_cm3": 6.54, "formation_energy_eV_per_atom": -0.605, "band_gap_eV": 0.0, "magnetic_order": "antiferromagnetic", "net_spin_moment_μB_per_formula_unit": 0.0, "largest_atomic_spin_moment_μB": 1.88}, "measured": ["Measured at an unlisted temperature, in space group Fm-3m: a = 4.148 Å (Nolze et al., Mineralogical Magazine, 2006; COD 9016422). The relaxed volume is 6.1% smaller. The relaxed crystal is less symmetric than the measured one: its cell's shape differs by strains of up to 3.2%, and its atoms are displaced by up to 0.14 Å. The measured crystal has half as many atoms in its primitive cell."], "notes_on_the_results": {"notes": ["Relaxed CrN: space group Pmmn, 4 atoms in the primitive cell, 8.38 Å³ per atom, 6.54 g/cm³", "The crystal began in space group Fm-3m with 2 atoms in the primitive cell, and lost some of that symmetry.", "Neighbours: Cr has 6 N (4 at 2.02 and 2 at 2.07 Å) and 12 Cr at 2.74 to 3.02 Å [CrN₆ octahedron, angles 85 to 95°]. N has 6 Cr (4 at 2.02 and 2 at 2.07 Å).", "Formation energy: −0.605 eV per atom, from bcc Cr (space group Im-3m) and N₂ molecules.", "Magnetism: antiferromagnetic, with no net moment. Spins are opposed in all of the Cr–Cr pairs at 2.74 Å and in all at 2.81 Å. The spins form (001) layers 1.1 to 1.7 Å apart, two up and two down. In the usual cubic axes of the undistorted crystal, they are (110) layers. The pairs that N bridges at over 140° are Cr–N–Cr at 4.02 Å (166°), all parallel; and Cr–N–Cr at 4.09 Å (179°), all opposed. The moments within atomic spheres, whose radii are about 0.4 of each atom's shortest bond and so grow with it, are Cr ±1.88 μB.", "This is the lowest state found from 19 collinear starts. On the structure relaxed from parallel spins, rougher runs with fewer k-points give the states these energies in meV per Cr, by the share of Cr–Cr pairs that are opposed: 2/3 at 2.86 Å and 1/3 at 4.04 Å, −182; 2/3 at 2.86 Å and none at 4.04 Å, −147; 7/12 at 2.86 Å and half at 4.04 Å, −129; this order (half at 2.86 Å and 2/3 at 4.04 Å), −121; half at 2.86 Å and all at 4.04 Å, −100; parallel (1.5 μB on Cr), 0. With each relaxed and with the full k-points, this state lies 265 meV per Cr below parallel spins. The order that is lowest in the list ends 69 meV per Cr above this one. The list leaves out further states, from −61 up.", "This order ends lower than in the list, after a relaxation that strains the crystal by up to 3.8% and shifts atoms by up to 0.15 Å.", "Band gap (PBEsol): none, as the valence and conduction bands overlap, by at least 0.63 eV. The density of states at the Fermi level, averaged over about 0.1 eV, is 0.27 per eV per atom."]}, "run_times": {"this_calculation": ["VASP, PBEsol single point, 29 runs: from 8 s (2 atoms, 8×8×8 k-mesh, spin-polarised, light settings) to 2.3 min (8 atoms, 1,024 k-points, spin-polarised, light settings) on 16 vCPUs (AMD EPYC), summing to 18 min.", "The learned potential PET-OMat, finite-difference Hessian to precondition DFT's relaxation, 12 runs: from 8 s (4 atoms) to 10 s (8 atoms) on 4 vCPUs (AMD EPYC), summing to 1.9 min.", "VASP, PBEsol relaxation, 12 runs (spin-polarised): from 61 s (2 atoms, 14×14×14 k-mesh, 6 steps) to 9.7 min (8 atoms, 280 k-points, 12 steps) on 16 vCPUs, summing to 44 min.", "VASP, PBEsol single point with band energies (8 atoms, 630 k-points, bands at 1,236 k-points, spin-polarised): 11 min on 16 vCPUs (AMD EPYC).", "Together these used 20 vCPU-hours."]}}